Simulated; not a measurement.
{"formula": "Sr2AgAu4Sb3", "space_group": "P-4m2", "property": "Mössbauer parameters", "of": {"nucleus": "121Sb"}, "method": {"name": "r²SCAN+rVV10", "program": "dft", "known_error": "In our tests its isomer shifts missed 16 measured ones by 0.5 mm/s on average, and its quadrupole couplings missed 83 measured ones of various elements, three of them Sb's, by 10% in the median."}, "notes": ["The parameters are for atoms at rest. Velocities are for the γ ray of 37.13 keV. The coupling is eQVzz, for the ground level's tabulated quadrupole moment Q of −543 mb (Stone, IAEA, INDC(NDS)-0833, 2021). A site's number counts its element's sites in the structure's order.", "The isomer shift is against InSb, from the density at the nucleus by a straight line that is fitted to the measured shifts of 16 sites. In our tests that line put InSb itself at +0.47 mm/s, and not at zero. How well it ranks similar crystals hasn't been tested.", "Spin–orbit coupling is left out, which can move the gradients at and beside Au and Sb. In our tests it moved some heavy elements' by next to nothing, and Bi's in Bi₂Se₃ by over half."], "structure": {"cell": {"a": 4.596, "c": 11.529}, "sites": [["Sr", "2g", 0, 0.5, 0.2535], ["Ag", "1a", 0, 0, 0], ["Au", "1c", 0.5, 0.5, 0.5], ["Au", "1d", 0, 0, 0.5], ["Au", "2g", 0, 0.5, 0.8651], ["Sb", "1b", 0.5, 0.5, 0], ["Sb", "2g", 0, 0.5, 0.6361]], "relaxed_in": "r²SCAN+rVV10", "starting_structure": "a calculated one from the Alexandria database"}, "values": {"sites": {"Sb1": {"isomer_shift_mm_per_s": 0.02, "quadrupole_coupling_mm_per_s": 5.49, "Vzz_1e21_V_per_m2": -12.5, "asymmetry": 0, "Vzz_axis": "along c"}, "Sb2": {"isomer_shift_mm_per_s": 0.74, "quadrupole_coupling_mm_per_s": -2.79, "Vzz_1e21_V_per_m2": 6.36, "asymmetry": 0.42, "Vzz_axis": "along c (towards a neighbouring Au)"}}, "mean_isomer_shift_mm_per_s": 0.5}, "ground_state": {"method": "r²SCAN+rVV10", "program": "dft", "energy_above_hull_meV_per_atom": 74, "magnetic_order": "none"}, "notes_on_the_results": {"notes": ["By Löwdin's projections, Sb1's valence shell holds 1.68 s and 3.79 p electrons, of which the p orbital along the axis of Vzz holds 1.31 electrons, and the two across it 1.24 each on average; Sb2's valence shell holds 1.61 s and 3.80 p electrons, of which the p orbital along the axis of Vzz holds 1.22 electrons, and the two across it 1.29 each on average. These counts move charge from anions to cations, so they compare only between sites with like neighbours, and to about 0.03 electron. In our tests an imbalance of under 0.2 electron followed the gradient poorly. In a few test crystals an s electron was worth about −19 mm/s of shift, and a p electron +1."]}, "run_times": {"this_property": ["r²SCAN+rVV10 single point with electric field gradients, 2 runs (10 atoms): 24 s (768 k-points) and 36 s (1,620 k-points) on 16 vCPUs (AMD EPYC).", "r²SCAN+rVV10 single point (10 atoms, 384 k-points): 51 s on 4 vCPUs (AMD EPYC).", "Together these used 19 vCPU-minutes."]}}